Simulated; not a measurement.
{"material": "amorphous Sn₅₇Zn₂₇Mg₁₆ oxide", "nominal_atomic_percent": {"Mg": 6.23, "O": 61.09, "Sn": 22.18, "Zn": 10.51}, "how_its_cells_were_made": "The learned potential PET-MAD-S 1.6 cooled 6 melts of about 99 atoms (starting temperature 3300 to 3500 K) at 72 to 230 K/ps, with its pressure corrected to DFT's, to 45% of their starting temperature, and then to 300 K in a few ps. VASP, in r²SCAN+rVV10 without spin, then relaxed each glass's atoms and volume at 0 K. Springs kept the hot anions from pairing. So fast a quench leaves more disorder than a real glass has, and the composition may really crystallise or unmix.", "cell": "Number 6 of 6. One cell's values scatter about the glass's.", "atoms_in_the_cell": {"Mg": 6, "O": 61, "Sn": 22, "Zn": 11}, "structure": {"method": "A learned potential's quench, last relaxed in r²SCAN+rVV10 by our DFT code.", "cubic_cell_side_angstrom": 10.711, "positions_angstrom": {"Mg": [[0.91, 0.55, 5.62], [3.28, 3.5, 3.67], [7.62, 8.61, 7.47], [7.69, 5.72, 1.46], [0.29, 8.91, 8.65], [5.76, 3.58, 1.38]], "O": [[3.84, 5.63, 10.34], [5.15, 4.31, 3.1], [6.08, 1.61, 2.08], [9.12, 1.79, 3.35], [8.71, 4.3, 5.19], [1.05, 10.45, 9.4], [7.1, 9.94, 9.15], [2.57, 5.3, 3.71], [7.53, 7.4, 9.75], [5.7, 5.96, 5.06], [4.01, 2.42, 7.9], [7.6, 3.83, 2.27], [2.9, 5.5, 6.91], [1.6, 1.66, 7.16], [3.44, 10.35, 7.3], [4.64, 3.01, 10.55], [9.77, 8.7, 10.29], [5.42, 8.57, 3.34], [7.18, 2.01, 10.51], [1.72, 1.97, 10.26], [0.81, 7.04, 9.16], [0.69, 0.17, 1.64], [2.99, 2.52, 1.97], [9.42, 7.9, 7.77], [3.24, 7.56, 5.23], [4.25, 0.86, 4.42], [9.39, 5.78, 0.56], [10.59, 6.65, 5.49], [9.42, 1.65, 8.97], [9.68, 2.81, 0.51], [0.74, 9.46, 6.74], [7.87, 6.21, 3.38], [5.48, 5.51, 8.11], [3.79, 10.32, 1.97], [4.86, 8.21, 10.02], [6.89, 4.67, 10.48], [10.58, 4.57, 3.12], [9.28, 4.99, 8.53], [3.29, 7.42, 2.2], [1.42, 2.1, 4.15], [7.15, 2.9, 8.05], [8.5, 8.51, 2.11], [8.03, 7.98, 5.53], [0.53, 7.62, 2.93], [8.92, 0.22, 0.8], [5.96, 6.76, 1.26], [6.21, 9.86, 1.1], [8.42, 10.42, 6.78], [5.9, 0.49, 7.28], [0.71, 4.2, 6.0], [1.91, 10.14, 4.2], [5.76, 8.27, 7.16], [9.94, 1.73, 5.82], [4.17, 0.16, 9.78], [7.15, 10.3, 4.02], [3.35, 7.74, 7.99], [2.05, 4.17, 8.92], [6.71, 2.34, 5.11], [3.79, 3.3, 5.53], [9.84, 9.91, 4.42], [1.53, 4.97, 0.73]], "Sn": [[8.39, 3.49, 9.58], [6.92, 4.36, 4.23], [4.63, 6.67, 6.6], [8.46, 0.72, 4.98], [2.77, 3.58, 0.14], [2.59, 0.88, 8.7], [4.97, 1.77, 6.06], [4.92, 9.55, 8.44], [7.68, 0.93, 8.21], [10.65, 0.94, 10.58], [7.94, 9.19, 0.23], [9.95, 8.5, 5.86], [2.37, 3.49, 6.98], [9.53, 6.76, 9.57], [7.33, 8.16, 3.71], [8.11, 1.92, 1.65], [5.77, 6.34, 9.95], [5.44, 0.01, 3.11], [10.39, 3.16, 4.49], [2.23, 0.8, 2.77], [4.73, 8.43, 1.31], [2.51, 6.14, 8.92]], "Zn": [[10.34, 9.37, 2.5], [10.5, 4.38, 1.24], [2.56, 8.9, 6.42], [9.86, 6.3, 3.61], [5.39, 1.08, 0.19], [5.38, 3.57, 8.76], [2.33, 8.41, 3.6], [9.71, 5.15, 6.64], [1.73, 5.98, 5.28], [1.7, 6.18, 2.18], [4.37, 6.13, 3.5]]}}, "density": {"method": "The volume that VASP's r²SCAN+rVV10 gave after the learned potential's quench.", "known_error": "It was 4% from the measured density (root mean square) in 45 oxide glasses and dense films.", "g_per_cm3": 6.02}, "thermal_conductivity": {"method": "Calculated by the harmonic theory of Allen and Feldman, in r²SCAN+rVV10 without spin, by our plane-wave PAW DFT code. That relaxed the cell's atoms again at its volume, to 0.003 eV/Å, and found its force constants by perturbation theory, at 500 eV and Γ. They were interpolated to 4×4×4 wavevectors, with the long-ranged forces of the Born charges. A mode's diffusivity sums its couplings to the others by the heat flux, and we gave that sum's delta function a Gaussian's standard deviation of 1.1 meV, which is four spacings of the lower half of the modes. The modes have Bose–Einstein statistics, and the structure is frozen at every temperature. Anharmonicity, the long free paths of sound waves, any electrons' heat and a film's interfaces are left out.", "known_error": "It usually reads low, and it failed its check on films. For about 55 bulk oxide glasses at room temperature, it gave a median 0.8 of the measured value, and 0.65 to 1.1 for eight in ten. About a quarter of those were measured as diffusivities, which we multiplied by our own heat capacities. For 19 oxide and nitride films the median was 0.8 too, but that range was 0.5 to 1.6, and it predicted the changes between one laboratory's films no better than assuming none. In–Zn and In–Ga–Zn oxides read 0.45 to 0.75, and no oxide of Hf or Zr could be checked. Other temperatures are nearly unchecked, and the cold values can be much lower still, as Si₃N₄'s was at 100 K.", "at_300_k_w_per_m_k": 0.829, "along_x_y_and_z_at_300_k_w_per_m_k": [0.822, 0.873, 0.793], "by_temperature_w_per_m_k": {"100 K": 0.444, "150 K": 0.595, "200 K": 0.702, "250 K": 0.777, "300 K": 0.829, "400 K": 0.894, "500 K": 0.929, "600 K": 0.95}}, "dielectric_response": {"method": "Perturbation theory in r²SCAN+rVV10 by our DFT code, on a shifted 2×2×2 mesh, with the ions' part from the harmonic modes at Γ. One soft mode can dominate that part in a cell.", "known_error": "These weren't themselves checked against measurements. In 356 oxide cells both constants were a median 2% above those of a method in VASP, whose static constant erred by about 25% against measured oxides. That one was 1.6 to 1.8 times too high for five of nine films with much La or Zr, and only 0.4 to 0.6 of the four highest measured constants, those of Nb₂O₅, SrTa₂O₆, LaLuO₃ and a bismuth borate.", "electronic_dielectric_constant": 4.1, "static_dielectric_constant": 15.2, "mean_born_charges_e": {"Mg": 2.11, "O": -2.06, "Sn": 4.03, "Zn": 2.19}}, "notes_on_the_results": {"remarks": ["1 of the 6 melts showed Bragg peaks at first, and ended amorphous only when cooled again, faster."]}, "run_times": ["r²SCAN+rVV10 relaxation, perturbation theory with a field and Allen–Feldman sums in our DFT code (100 atoms): 695 s on 16 vCPUs (AMD EPYC)."]}